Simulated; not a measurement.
{"formula": "CaCu4P2", "space_group": "P4_2/mnm", "property": "band gap", "method": {"name": "HSE06, without phonons or spin–orbit coupling", "program": "dft", "known_error": "In our tests HSE06 closed several narrow gaps, of up to 0.3 eV, and an optical one of 0.75 eV. A zero can also be false where the real crystal has a lower symmetry."}, "caution": "The crystal's structure or ground state is in some doubt; see the notes after the results.", "values": {"band_gap_eV": 0.0}, "structure": {"cell": {"a": 7.256, "c": 3.769}, "sites": [["Ca", "2a", 0, 0, 0], ["Cu", "8i", 0.1639, 0.5834, 0], ["P", "4f", 0.2805, 0.2805, 0]], "relaxed_in": "r²SCAN", "starting_structure": "a calculated one from the Materials Project"}, "ground_state": {"method": "r²SCAN", "program": "dft", "energy_above_hull_meV_per_atom": 0, "band_gap_eV": 0.0, "magnetic_order": "none"}, "notes_on_the_results": {"notes": ["The remaining notes are on the crystal's structure and ground state.", "Learned potentials relaxed some other structures of this formula and put them higher, and DFT didn't calculate them, so one may still be lower."]}, "run_times": {"this_property": ["HSE06 single point with band energies (14 atoms, 108 k-points, bands at 7 k-points): 2.2 min on 16 vCPUs (AMD EPYC)."]}}